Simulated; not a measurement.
{"formula": "La3YCu2", "space_group": "Pmc2_1", "property": "orbital make-up of the electronic states", "method": {"name": "r²SCAN, with Löwdin's projections of the states", "program": "our DFT code", "known_error": "In our tests on 61 crystals, our DFT code and VASP agreed within 0.05 eV on a centre and 1 point on a share nine times in ten, but another choice of orbitals often changes a share by 10 to 60% of itself, and typically moves a centre by 0.1 eV, or by 0.3 for an early metal's d and 0.7 for a metal's p."}, "notes": ["Our DFT code projects the states on free atoms' orbitals, made orthogonal by Löwdin's method, and our own script averages over energy, so counts and shares are approximate.", "A shell's centre is the mean energy of the middle 80% of its filled states, over all its element's atoms, and its marks are the means around their 10% and 90% points. Its count includes its share of the bonds, so a formally empty shell has one too.", "Energies are from the Fermi level, and states are counted down to −12 eV, or −17 for La 5d and Y 4d. A shell may have gaps between its marks, so its centre is a mean and needn't be a level. Weight in a distant band can pull a mark far out, and the centre too.", "Densities of states are of both spins, and are converged to about 5%, except beside narrow peaks and in dips. Those at the Fermi level are averaged over about 0.1 eV, so beside a steep edge they take in its tail.", "The rest of the states lies in shells that aren't named, such as most elements' outer s, or in no orbital, as between the atoms. Most metals' empty p shells aren't projected on, so their neighbours' counts and shares take in part of that weight.", "The d shells of La and Y are wide enough to take in part of the neighbours' states, so their weight in the filled states and at the Fermi level can be too high.", "The f shell of La is empty in the free atom, so its count is mixed in from other states, and its weight in the filled states and at the Fermi level depends much on the projection."], "structure": {"cell": {"a": 5.062, "b": 9.162, "c": 7.096}, "sites": [["La", "2a", 0, 0.0856, 0], ["La", "2a", 0, 0.3427, 0.3613], ["La", "2b", 0.5, 0.1577, 0.6425], ["Y", "2b", 0.5, 0.4234, 0.0087], ["Cu", "2a", 0, 0.3549, 0.7745], ["Cu", "2b", 0.5, 0.16, 0.234]], "relaxed_in": "r²SCAN", "starting_structure": "a calculated one from the Alexandria database"}, "values": {"filled_shells": {"La 5d": {"electrons_per_atom": 2.5, "centre_eV": -1.42, "lower_mark_eV": -3.4, "upper_mark_eV": -0.2}, "La 4f": {"electrons_per_atom": 0.1, "centre_eV": -1.18, "lower_mark_eV": -3.3, "upper_mark_eV": -0.1}, "Y 4d": {"electrons_per_atom": 1.9, "centre_eV": -1.27, "lower_mark_eV": -3.4, "upper_mark_eV": -0.2}, "Cu 3d": {"electrons_per_atom": 9.6, "centre_eV": -3.21, "lower_mark_eV": -3.4, "upper_mark_eV": -3.0}}, "states_at_the_fermi_level_per_eV_per_atom": 0.85, "mean_states_per_eV_per_atom_in_ranges_from_the_fermi_level": {"−1.5 to 0 eV": 0.92, "−0.3 to 0 eV": 0.91, "0 to 0.3 eV": 0.75, "0 to 1.5 eV": 1.16}, "shares_at_the_fermi_level_percent": {"La 5d": 53, "Y 4d": 18, "La 4f": 7, "Cu 3d": 4, "the rest": 19}, "states_at_the_fermi_level_per_eV_per_atom_of_its_element": {"La 5d": 0.9, "La 4f": 0.11, "Y 4d": 0.91, "Cu 3d": 0.09}}, "ground_state": {"method": "r²SCAN", "program": "our DFT code", "energy_above_hull_meV_per_atom": 23, "magnetic_order": "none"}, "notes_on_the_results": {"notes": ["Within 1.5 eV of the Fermi level the density of states, per eV and atom and averaged over about 0.1 eV, is highest (1.59) at +0.85 eV. Within 1.5 eV of the Fermi level it is lowest (0.56) at the lower end of that range."]}, "run_times": {"this_property": ["Our DFT code, r²SCAN single point with density of states (12 atoms, 140 k-points, 910-point k-mesh for the density of states): 54 s on 16 vCPUs (AMD EPYC)."]}}